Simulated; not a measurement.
{"formula": "C5H9EuN2O8", "space_group": "C222_1", "property": "band gap", "method": {"name": "HSE06, without phonons or spin–orbit coupling", "program": "dft", "known_error": "We have no test on trivalent europium, whose empty 4f level may set the gap, and in our tests on three chalcogenides of divalent europium, whose gaps start from 4f levels, HSE06 was 1 to 1.5 eV narrower than the measured gap."}, "notes": ["The least direct gap is taken within one spin.", "HSE06's band edges were sought on its k-mesh, at points where the ground state's bands lie at or near their edges, and where its own levels pointed to a narrower gap. So a place that symmetry doesn't fix is usually taken from those bands, and is only rough.", "HSE06 with spin–orbit coupling isn't set up here for magnets.", "Spin–orbit coupling, which is left out, splits a partly filled f shell, and may change this gap markedly.", "Coordinates of k are in the reciprocal axes of the conventional cell.", "The remaining notes are on the crystal's structure and ground state.", "r²SCAN puts Eu's filled 4f levels too high, which narrows the gap of a compound of divalent Eu or closes it, and its volume can be 5% too small. It also binds trivalent Eu too weakly, by about 0.6 eV for each Eu atom beyond its usual error, in our test against measurement.", "r²SCAN+rVV10 can choose the wrong magnetic order, or give one to a crystal that really has none."], "caution": "The crystal's structure or ground state is in some doubt; see the notes after the results.", "values": {"band_gap_eV": 3.56, "gap_type": "indirect", "valence_top_at": "Γ", "conduction_bottom_at": "near k = (0.3, 1, 0)", "least_direct_gap_eV": 3.59, "least_direct_gap_at": "Γ", "band_gap_with_spin_orbit_eV": null}, "structure": {"cell": {"a": 6.692, "b": 18.586, "c": 8.54}, "sites": [["N", "8c", 0.1391, 0.0591, 0.3315], ["H", "4a", 0.2608, 0, 0], ["H", "4b", 0, 0.1502, 0.25], ["H", "4b", 0, 0.8111, 0.25], ["H", "8c", 0.1578, 0.0047, 0.3268], ["H", "8c", 0.2042, 0.214, 0.0471], ["H", "8c", 0.2345, 0.09, 0.3963], ["Eu", "4b", 0, 0.3564, 0.25], ["C", "4a", 0.426, 0, 0], ["C", "4b", 0, 0.0916, 0.25], ["C", "4b", 0, 0.8705, 0.25], ["C", "8c", 0.2348, 0.26, 0.9682], ["O", "8c", 0.0158, 0.4522, 0.0753], ["O", "8c", 0.1613, 0.0979, 0.7806], ["O", "8c", 0.1772, 0.321, 0.0116], ["O", "8c", 0.1749, 0.2521, 0.3422]], "relaxed_in": "r²SCAN+rVV10", "starting_structure": "a measured one from the Crystallography Open Database"}, "ground_state": {"method": "r²SCAN+rVV10", "program": "dft", "energy_above_hull_meV_per_atom": 131, "band_gap_eV": 0.77, "magnetic_order": "ferromagnetic", "kind_of_order_is_decided_in_this_method": false}, "notes_on_the_results": {"notes": ["Both edges belong to the majority spin.", "The remaining notes are on the crystal's structure and ground state.", "Its Eu has a moment of about 6 μB, which marks it as trivalent, or nearly so. The real trivalent ion has no moment in its ground state, since its orbital moment, which is left out here, cancels its spin. r²SCAN+rVV10 also puts its one empty majority-spin 4f level at or just above the Fermi level, which closes any real gap or makes it far too narrow.", "The magnetic order is undecided, since the lowest states are too close to rank with confidence."]}, "run_times": {"this_property": ["HSE06 single point with band energies (50 atoms, 3×3×3 k-mesh, bands at 4 k-points, spin-polarised): 14 min on 16 vCPUs (AMD EPYC)."]}}